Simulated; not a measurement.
{"formula": "Zn2SeS", "space_group": "P3m1", "property": "surface energy and band edges", "of": {"face": "(1 0 -1 0)", "terminations": ["ZnSe, with ZnS at 1.13 Å beneath it as cut", "ZnS, with ZnSe at 1.13 Å beneath it as cut"]}, "method": {"name": "r²SCAN on a slab, with HSE06 for the band edges that are marked so", "program": "dft", "known_error": "In our tests on ten faces, ionisation energies were on average 0.4 eV off in HSE06 and 0.8 in r²SCAN, and up to 1.1 and 1.7 too low (MgO), and seven faces' affinities 0.3 and 0.4 eV off on average, and up to 0.9 and 1.2; the surface energy is untested."}, "notes": ["The cut breaks 4.0 Zn–S (2.37 Å) and 4.0 Zn–Se (2.42 Å) bonds per nm², for the two new faces together.", "The slab's two sides differ, so its energy and stress are their means, and any pair of numbers is in the order of the terminations.", "The slab is bare and stoichiometric. A learned potential (PET-OMat) chose its cut and starting positions, from which r²SCAN relaxed it, with its middle held. A reconstruction may have been missed.", "The remaining notes are on the crystal's structure and ground state.", "The gap in r²SCAN is typically 20 to 30% too narrow, by our tests."], "caution": "The crystal's structure or ground state is in some doubt; see the notes after the results.", "values": {"mean_surface_energy_J_per_m2": 0.41, "ionisation_energy_eV": [6.06, 5.89], "electron_affinity_eV": [3.98, 3.81], "ionisation_energy_hse06_eV": [6.45, 6.24], "electron_affinity_hse06_eV": [3.79, 3.58], "mean_tensile_surface_stress_averaged_over_directions_N_per_m": 0.2, "outer_atoms_move_out_from_slab_middle_A": [{"Zn": -0.61, "Se": 0.29}, {"Zn": -0.49, "S": -0.01}]}, "structure": {"cell": {"a": 3.903, "c": 6.411}, "sites": [["Zn", "1a", 0, 0, 0], ["Zn", "1b", "1/3", "2/3", 0.4775], ["Se", "1a", 0, 0, 0.6166], ["S", "1b", "1/3", "2/3", 0.1136]], "relaxed_in": "r²SCAN", "starting_structure": "a calculated one from the Open Quantum Materials Database", "slab": {"atoms": 28, "thickness_A": 23.7, "surface_cell": {"a": 3.9, "b": 6.41, "gamma": 90.0}}}, "ground_state": {"method": "r²SCAN", "program": "dft", "energy_above_hull_meV_per_atom": 16, "magnetic_order": "none"}, "notes_on_the_results": {"notes": ["The remaining notes are on the crystal's structure and ground state.", "Another structure of this formula, one from the Materials Project in space group P-4m2, lies 6 meV per atom below the crystal."]}, "run_times": {"this_property": ["The learned potential PET-OMat, first guess at the structure, which DFT may not use (4 atoms): 12 s on 4 vCPUs (AMD EPYC).", "The learned potential PET-OMat, screening and relaxations of candidate slabs, 3 runs (at most 128 atoms): from 43 s (1 face) to 2.3 min (12 faces) on 16 vCPUs (AMD EPYC), summing to 4.2 min.", "r²SCAN relaxation in a fixed cell, 6 runs (cell with vacuum): from 17 s (20 atoms, 15 k-points, 4 steps) to 94 s (80 atoms, 6 k-points, 5 steps) on 16 vCPUs (AMD EPYC), summing to 4.0 min.", "r²SCAN single point, 7 runs: from 11 s (4 atoms, 156 k-points) to 57 s (28 atoms, 12 k-points, cell with vacuum) on 4 vCPUs (AMD EPYC), summing to 3.2 min.", "r²SCAN single point, 9 runs: from 22 s (56 atoms, 4 k-points, cell with vacuum) to 4.6 min (80 atoms, 42 k-points, cell with vacuum) on 16 vCPUs (AMD EPYC), summing to 10 min.", "r²SCAN single point with band energies, 3 runs (cell with vacuum): from 48 s (28 atoms, 24 k-points, bands at 26 k-points) to 3.3 min (80 atoms, 9 k-points, bands at 17 k-points) on 16 vCPUs (AMD EPYC), summing to 5.0 min.", "r²SCAN single point with band energies, 2 runs (4 atoms, bands at 1 k-point): 6 s (144 k-points) and 6 s (108 k-points) on 4 vCPUs (AMD EPYC).", "HSE06 single point (4 atoms, 144 k-points): 8 s on 16 vCPUs (AMD EPYC).", "HSE06 single point, 3 runs (cell with vacuum): from 3.2 min (20 atoms, 8 k-points) to 41 min (56 atoms, 4 k-points) on 16 vCPUs (AMD EPYC), summing to 48 min.", "Together these used 19 vCPU-hours.", "These runs were for 3 cuts of its faces together."]}}